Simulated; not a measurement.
{"formula": "Pd3Se2", "space_group": "R32", "property": "surface energy and work function", "of": {"face": "(1 0 -1 1)", "termination": "PdSe, with Pd at 1.15 Å beneath it as cut"}, "method": {"name": "r²SCAN on a slab", "program": "dft", "known_error": "In our r²SCAN tests, work functions were 0.2 eV too low on average and up to 0.7 (37 faces of 16 crystals), and five elements' mean surface energies within 21% of measurement; compounds' are untested."}, "notes": ["The surface stress is rough: in our test on one face of a metal, it went from 0.8 to 1.9 N/m with the mesh and the thickness.", "The cut breaks 9.6 Pd–Se (2.54 Å) and 4.8 Pd–Pd (2.78 Å) bonds per nm², for the two new faces together.", "The slab is bare and stoichiometric. A learned potential (PET-OMat) chose its cut and starting positions, from which r²SCAN relaxed it. A reconstruction may have been missed, and no other thickness was tried."], "caution": "The crystal's structure or ground state is in some doubt; see the notes after the results.", "structure": {"cell": {"a": 6.458, "c": 7.854}, "sites": [["Pd", "9d", 0.2504, 0, 0], ["Se", "6c", 0, 0, 0.2528]], "relaxed_in": "r²SCAN", "starting_structure": "a calculated one from the Open Quantum Materials Database", "slab": {"atoms": 15, "thickness_A": 13.7, "surface_cell": {"a": 4.56, "b": 4.56, "gamma": 90.3}}}, "values": {"surface_energy_J_per_m2": 0.59, "work_function_eV": 4.87, "tensile_surface_stress_averaged_over_directions_N_per_m": 0.6, "outer_atoms_move_out_from_slab_middle_A": {"Pd": -0.13, "Se": 0.03}}, "ground_state": {"method": "r²SCAN", "program": "dft", "energy_above_hull_meV_per_atom": 16, "magnetic_order": "none"}, "notes_on_the_results": {"notes": ["The remaining notes are on the crystal's structure and ground state.", "Learned potentials relaxed some other structures of this formula and put them higher, and DFT didn't calculate them, so one may still be lower."]}, "run_times": {"this_property": ["The learned potential PET-OMat, first guess at the structure, which DFT may not use (5 atoms): 7 s on 4 vCPUs (AMD EPYC).", "The learned potential PET-OMat, screening and relaxations of candidate slabs, 3 runs (at most 112 atoms): from 39 s (1 face) to 4.2 min (12 faces) on 16 vCPUs, summing to 6.1 min.", "r²SCAN relaxation in a fixed cell, 2 runs (cell with vacuum): 4 s (15 atoms, 64 k-points, 4 steps) and 9 s (50 atoms, 24 k-points, 6 steps) on one H100 GPU.", "r²SCAN single point, 3 runs: from 63 s (5 atoms, 2,160 k-points) to 2.9 min (10 atoms, 1,260 k-points) on 4 vCPUs (Intel Xeon 6975P-C), summing to 5.2 min.", "r²SCAN single point (50 atoms, 60 k-points, cell with vacuum): 10 s on one H100 GPU.", "r²SCAN relaxation in a fixed cell, 3 runs (cell with vacuum): from 55 s (25 atoms, 48 k-points, 4 steps) to 3.6 min (50 atoms, 24 k-points, 7 steps) on 16 vCPUs (AMD EPYC), summing to 5.6 min.", "r²SCAN single point, 4 runs: from 48 s (25 atoms, 108 k-points, cell with vacuum) to 4.0 min (50 atoms, 60 k-points, cell with vacuum) on 16 vCPUs (AMD EPYC), summing to 7.5 min.", "r²SCAN single point, 2 runs (5 atoms, 2,268 k-points): 2.2 min each on 4 vCPUs (AMD EPYC).", "Together these used 5.8 vCPU-hours and 22 s of an H100.", "These runs were for 5 cuts of its faces together."]}}